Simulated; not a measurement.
{"formula": "LaRhGa6", "space_group": "P4/mmm", "property": "optical response and colour of a metal", "method": {"name": "r²SCAN", "program": "dft", "known_error": "In our tests on 21 metals, its reflectance near 633 nm missed the measured one by 4 percentage points in the median, but by 19 to 28 in copper, TiN and AuAl₂, and in an earlier test by 38 in VN."}, "notes": ["The spectrum is that of independent particles, without local fields or spin–orbit coupling. The free electrons' damping isn't calculated, but taken as 0.1 eV. The transitions between bands are smeared by 0.1 eV, and their lifetimes, which would smooth peaks and dips, are left out.", "A reflectance is a flat surface's at normal incidence, and the colour is that of its mirror reflection in daylight. They and ε are means over polarisations. The film is free-standing and has that mean ε, and the sunlight is AM1.5G. The sphere is far smaller than the wavelength, and a value for a range is a mean over photon energy.", "r²SCAN misplaces the f levels of La, so the transitions from or to them are unreliable.", "The lowest plasmon is taken as the first energy at which ε₁ rises through zero with an ε₂ under 2, or under 5 if that zero is sharp. The strongest peak of energy loss can lie far higher. Over 8 eV ε₁ often grazes zero, so the plasmon can be many eV wide, and another zero could have counted. Its energy hasn't been tested against measurement."], "values": {"unscreened_plasma_energy_of_free_electrons_eV": 4.99, "least_unscreened_plasma_energy_over_polarisations_eV": 4.15, "polarisation_of_plasmon_and_onset": "across c", "lowest_plasmon_eV": 14.34, "interband_onset_eV": null, "reflectance_percent": {"450 nm": 53, "550 nm": 54, "633 nm": 58, "650 nm": 58}, "permittivity_at_633_nm": {"ε1": -3.3, "ε2": 21}, "interband_ε2": {"0.5 eV": 82, "0.75 eV": 59, "1 eV": 37, "1.25 eV": 26, "1.5 eV": 21, "2 eV": 20, "3 eV": 18, "5 eV": 8.8}, "plasmonic_quality_−ε1/ε2_at_633_nm": 0.16, "colour_CIELAB": {"L*": 79, "a*": 3, "b*": 2, "C*": 3}, "sunlight_absorbed_by_an_opaque_piece_percent": 38, "daylight_through_a_10_nm_film_percent": 24, "width_of_hyperbolic_range_eV": 0.0, "absorption_of_a_small_sphere_in_water_um2_per_um3": {"400 to 700 nm": 14, "700 to 1350 nm": 5.5}, "mean_interband_ε2_from_800_to_2500_nm": 42}, "structure": {"cell": {"a": 4.312, "c": 8.053}, "sites": [["La", "1a", 0, 0, 0], ["Rh", "1b", 0, 0, 0.5], ["Ga", "2h", 0.5, 0.5, 0.1508], ["Ga", "4i", 0, 0.5, 0.3333]], "relaxed_in": "r²SCAN", "starting_structure": "a calculated one from the Open Quantum Materials Database"}, "ground_state": {"method": "r²SCAN", "program": "dft", "energy_above_hull_meV_per_atom": 0, "magnetic_order": "none"}, "notes_on_the_results": {"notes": ["The free electrons' plasma energy is 4.99 eV (5.4 across c and 4.1 along c). The plasmon is given for light polarised across c, where the crystal conducts best. With the transitions between bands, the lowest plasmon lies at 14.34 eV, where that polarisation's ε₁ rises through zero and ε₂, with the free electrons' part, is 0.35.", "For light polarised across c, the ε₂ of the transitions between bands is already over 1 at 0.3 eV, the lowest energy that is looked at, so no onset is given. A clear window, in which it stays under 1 just above the plasmon, is looked for only where the plasmon lies under 5 eV.", "At 633 nm, by axis, ε is −6.0 + 22i across c and 2.0 + 19i along c. Depending on the polarisation, it reflects 61% across c and 51% along c, a contrast of 9 points by the unrounded values.", "The absorption of a small sphere of it in water has no strong, clear peak between 0.5 and 5 eV, but rises to 61 μm² per μm³ by 5 eV. The sphere's plasmon needs ε₁ near −3.5 and a small ε₂.", "From 1.61 eV to 2.99 eV, ε₁ is negative for one polarisation and positive for another. But to count as hyperbolic it has to be larger in size than ε₂ in both, and no such range is 0.05 eV wide. Within that stretch it comes nearest at 1.83 eV, where ε is −4.5 + 24i across c and 3.5 + 19i along c."]}, "run_times": {"this_property": ["r²SCAN single point with independent-particle optics (8 atoms, 384 k-points, 61 empty bands): 12 min on 4 vCPUs (AMD EPYC)."]}}